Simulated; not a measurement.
{"formula": "BaIrO4", "space_group": "P-1", "property": "dielectric response", "method": {"name": "r²SCAN finite displacements for the vibrations and the Born charges, by forces and Berry phases, and HSE06 perturbation theory for the electronic permittivity, at 0 K, in its magnetic order", "program": "dft", "known_error": "In our tests of this method on magnetic insulators in which HSE06 gave a value, most of them with a U, the electronic permittivity was typically 5% from the measured one (12 crystals, whose mean errors reached 10%), and the static one typically 7% (15, many measured at room temperature, whose mean errors reached 21%), but no tested crystal had a moment on a 4d or 5d metal."}, "notes": ["Perturbation theory here doesn't take r²SCAN with spin, so the electronic permittivity is HSE06's, on the same structure.", "The indices and the reflectance, at normal incidence, hold well below the gap and above the vibrations, and the polarisability is by Clausius and Mossotti's relation. A single permittivity is a mean over directions, and the single index and the reflectance follow from the mean electronic permittivity. The principal indices are listed lowest first, and the birefringence is their spread.", "Tensors have x along a and y in the plane of a and b, and a Born tensor is that of the atom at its site's listed position, with a row for each direction of the field. An element's sites are numbered in the structure's order.", "The listed frequencies are harmonic, at Γ and transverse, with each degenerate set given once, and a negative one is imaginary. Stability away from Γ wasn't calculated.", "The values leave out spin–orbit coupling.", "The remaining notes are on the crystal's structure and ground state.", "The magnetic orders were compared without spin–orbit coupling, which is strong on Ir, and can change which is lowest.", "r²SCAN can choose the wrong magnetic order, or give one to a crystal that really has none."], "caution": "Some of these results are doubtful; see the notes after them.", "values": {"static_permittivity": null, "electronic_permittivity": 4.33, "ionic_permittivity": null, "refractive_index": 2.08, "principal_refractive_indices": [1.793, 2.072, 2.34], "birefringence": 0.547, "reflectance_below_the_gap": 0.123, "electronic_polarisability_Å3_per_formula_unit": 12.4, "static_permittivity_tensor": null, "electronic_permittivity_tensor": [[3.47, -0.38, 0.4], [-0.38, 5.4, 0.07], [0.4, 0.07, 4.11]], "born_charges_e": [{"site": "Ba", "mean": 3.05, "tensor": [[3.15, 0.31, 0.1], [0.12, 2.61, -0.01], [0.04, 0.28, 3.39]]}, {"site": "Ir", "mean": 4.66, "tensor": [[2.38, -1.33, 0.91], [-0.74, 7.86, -0.05], [1.06, -0.09, 3.75]]}, {"site": "O1", "mean": -1.86, "tensor": [[-1.29, -0.17, -1.05], [-0.34, -1.65, -0.31], [-1.0, 0.01, -2.64]]}, {"site": "O2", "mean": -2.18, "tensor": [[-2.04, 0.75, 0.16], [1.55, -3.62, -0.33], [0.12, -0.17, -0.89]]}, {"site": "O3", "mean": -1.85, "tensor": [[-1.22, 0.21, -0.29], [0.24, -1.48, -0.03], [-0.45, -0.34, -2.85]]}, {"site": "O4", "mean": -1.82, "tensor": [[-0.98, 0.23, 0.17], [-0.83, -3.72, 0.74], [0.24, 0.32, -0.74]]}], "infrared_active_frequencies_cm-1": [-47, 94, 110, 129, 179, 251, 296, 378, 401, 432, 500, 554, 679, 703, 757], "permittivity_that_each_adds": null, "other_optical_frequencies_cm-1": [68, 88, 108, 122, 149, 156, 225, 252, 280, 302, 361, 404, 447, 496, 591, 629, 698, 789], "highest_polar_longitudinal_frequency_cm-1": 816}, "structure": {"cell": {"a": 5.677, "b": 6.207, "c": 6.346, "alpha": 102.33, "beta": 109.86, "gamma": 100.52}, "sites": [["Ba", "2i", 0.1447, 0.2479, 0.3365], ["Ir", "2i", 0.4966, 0.2516, 0.9962], ["O", "2i", 0.2091, 0.139, 0.7269], ["O", "2i", 0.3077, 0.9627, 0.0667], ["O", "2i", 0.3224, 0.6602, 0.6849], ["O", "2i", 0.3229, 0.5075, 0.0783]], "relaxed_in": "r²SCAN", "starting_structure": "a calculated one from the Alexandria database"}, "ground_state": {"method": "r²SCAN", "program": "dft", "energy_above_hull_meV_per_atom": 71, "magnetic_order": "antiferromagnetic", "kind_of_order_is_decided_in_this_method": false}, "notes_on_the_results": {"notes": ["The static permittivity is too unsure to count as a result. A vibration at Γ is imaginary, at 47i cm⁻¹, so in r²SCAN the crystal would distort, unless zero-point motion or heat holds it. The ions' response holds only at a minimum. Moving the atoms along the vibration at 47i cm⁻¹ would lower the space group to P1. From the electrons and the real vibrations alone, the static permittivity would be principal values of 7.60, 9.94 and 25.9, with a mean of 14.5. That leaves out a polar vibration that came out imaginary or at zero, so a real crystal's value may be far higher for a field along that vibration's dipole.", "The lowest optical vibration's kinetic energy is 46% O, 35% Ir and 19% Ba, and the highest one's 99% O.", "By site, the lowest vibration's kinetic energy is 35% Ir, 27% O1, 19% Ba and 16% O3.", "Where the gap without exact exchange is narrow or closed, as it is here, HSE06's electronic permittivity can be far off.", "The structure's symmetry forbids piezoelectricity.", "For comparison, the crystal was relaxed again and calculated wholly in PBEsol, with a U of 2.5 eV on Ir. Its volume there is 1.7% smaller. Its gap on the k-mesh is then 0.24 eV. That gives a mean electronic permittivity of 8.55 and a static one of 17.4, with the lowest vibration at 75 cm⁻¹. That relaxation, and any run in PBEsol with phonons or Berry phases, count in this record's times, but not in its values.", "The remaining notes are on the crystal's structure and ground state.", "The crystal's relaxation began in space group C2/c with 12 atoms in the primitive cell, and didn't keep that symmetry.", "The magnetic order is undecided, since the lowest states are too close to rank with confidence.", "Without a U, the gap in r²SCAN of a compound with moments on an open d shell can be several times too narrow."]}, "run_times": {"this_property": ["r²SCAN finite-difference Γ-point phonons with their ground state (24 atoms, 120 k-points, spin-polarised): 26 min on 16 vCPUs (AMD EPYC).", "r²SCAN single point with Berry-phase polarisation, 37 runs (24 atoms, 120 k-points, spin-polarised): 21 s to 3.2 min each on 16 vCPUs, summing to 48 min.", "HSE06 single point (24 atoms, 24 k-points, spin-polarised): 58 s on 16 vCPUs (AMD EPYC).", "HSE06 DFPT permittivity and Born charges with their ground state (24 atoms, 24 k-points, further k-points of its own for the field's response, spin-polarised): 8.3 min on 32 vCPUs (AMD EPYC).", "PBEsol+U single point, 7 runs (24 atoms, spin-polarised): from 16 s (24 k-points) to 21 s (18 k-points, light settings) on 4 vCPUs (AMD EPYC), summing to 2.1 min.", "PBEsol+U single point, 2 runs (24 atoms, spin-polarised): 24 s (100 k-points) and 31 s (144 k-points) on 16 vCPUs (AMD EPYC).", "PBEsol+U search for the lowest filling of the orbitals, 2 runs (24 atoms, 8 k-points, spin-polarised, light settings): 13 to 16 s each on 4 vCPUs (AMD EPYC).", "PBEsol+U relaxation (24 atoms, 60 k-points, spin-polarised, 16 steps): 77 s on 16 vCPUs (AMD EPYC).", "PBEsol+U single point with band energies, 2 runs (24 atoms, 100 k-points, spin-polarised): 32 s (bands at 59 k-points) and 58 s (bands at 198 k-points) on 16 vCPUs (AMD EPYC).", "PBEsol+U DFPT Γ-point phonons, permittivity and Born charges with their ground state (24 atoms, 100 k-points, 240-point k-mesh for the field's response in a reduced basis, spin-polarised): 1.7 h on 32 vCPUs (Intel Xeon).", "Together these used 79 vCPU-hours."]}}